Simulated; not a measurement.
{"formula": "C5H8ClNO3", "space_group": "P2_12_12_1", "property": "refractive index and optical absorption", "method": {"name": "r²SCAN+rVV10 by independent particles, moved to HSE06's gap, without excitons, local fields, phonons or spin–orbit coupling", "program": "dft", "known_error": "In our tests on three crystals of molecules or rare-gas atoms the refractive index was 6 to 9% too high, partly because their relaxed cells are denser than the measured ones."}, "notes": ["The onsets rest on HSE06's gap, which is too narrow in such crystals, and leave out excitons, which lower a real edge and so take back much of that error, or reverse it. In our two tests, that gap lay 0.3 and 0.4 eV above the measured edge of absorption.", "Coordinates of k are in the reciprocal axes of the conventional cell.", "The remaining notes are on the crystal's structure and ground state.", "In a crystal of molecules, the gap in r²SCAN+rVV10 was typically 35 to 45% narrower than by G₀W₀ in our tests."], "values": {"refractive_index_at_long_wavelengths": 1.59, "electronic_permittivity": 2.54, "refractive_index_at_589_nm": 1.61, "refractive_index_at_589_nm_by_polarisation": {"along a": 1.64, "along b": 1.59, "along c": 1.6}, "birefringence_at_long_wavelengths": 0.047, "birefringence_at_589_nm": 0.049, "abbe_number": 55, "onset_of_direct_absorption_at_1_per_μm_eV": 6.17, "onset_above_band_gap_eV": 0.13, "onset_of_direct_absorption_at_10_per_μm_eV": 6.3, "direct_absorption_at_589_nm_per_μm": 0, "efficiency_of_an_ideal_solar_cell_0.5_μm_thick_by_direct_absorption_percent": 0.0}, "structure": {"cell": {"a": 5.374, "b": 11.305, "c": 11.63}, "sites": [["C", "4a", 0.0782, 0.2301, 0.1912], ["C", "4a", 0.1924, 0.693, 0.7039], ["C", "4a", 0.1816, 0.8507, 0.0222], ["C", "4a", 0.2423, 0.0234, 0.4982], ["C", "4a", 0.256, 0.9469, 0.6054], ["H", "4a", -0.0102, 0.851, 0.0527], ["H", "4a", 0.0277, 0.1707, 0.019], ["H", "4a", 0.0831, 0.7872, 0.3221], ["H", "4a", 0.0485, 0.1821, 0.2716], ["H", "4a", 0.0581, 0.5678, 0.7989], ["H", "4a", 0.1502, 0.0155, 0.9285], ["H", "4a", 0.1928, 0.7978, 0.9441], ["H", "4a", 0.2013, 0.1892, 0.5881], ["O", "4a", 0.0166, 0.6949, 0.6375], ["O", "4a", 0.146, 0.9733, 0.6958], ["O", "4a", 0.2066, 0.6244, 0.7945], ["N", "4a", 0.0995, 0.1483, 0.0971], ["Cl", "4a", 0.0776, 0.5175, 0.0526]], "relaxed_in": "r²SCAN+rVV10", "starting_structure": "a measured one from the Crystallography Open Database"}, "ground_state": {"method": "r²SCAN+rVV10", "program": "dft", "energy_above_hull_meV_per_atom": 190, "magnetic_order": "none"}, "notes_on_the_results": {"notes": ["Every transition is moved up by 1.25 eV, which makes the least direct gap 6.16 eV, as in HSE06. The band gap in HSE06 is 6.03 eV, and without phonons nothing is absorbed between the two.", "The transition across r²SCAN+rVV10's least direct gap, at the zone-boundary point k = (0.5, 0, 0), is weak: its Kane energy 2|p|²/m is 0.17 eV, as a mean over polarisations (0.15 along a, 0.34 along b and 0.01 along c). Several states lie at each end, and the Kane energy is summed over those at one end. The first transition at that point whose mean Kane energy is 1 eV or more lies 0.36 eV higher.", "Some polarisation reaches 1 per μm at 6.16 eV, and at 6.47 eV all of them do, a spread of 0.31 eV. By axis, it is first reached at 6.17 eV along a, 6.16 eV along b and 6.47 eV along c.", "Up to 13 eV, the mean ε₂, smoothed by 0.1 eV, has peaks of 1.1 at 6.5 eV, 0.87 at 7.0 eV, 2.6 at 8.7 eV and 1.8 at 9.8 eV.", "The remaining notes are on the crystal's structure and ground state.", "Its volume ends 8% smaller than in the measured structure from which it began. The calculation leaves out thermal and zero-point expansion."]}, "run_times": {"this_property": ["HSE06 single point with band energies (72 atoms, 8 k-points, bands at 4 k-points): 76 s on 32 vCPUs (Intel Xeon).", "r²SCAN+rVV10 single point with independent-particle optics (72 atoms, 24 k-points, 12-point k-mesh for the optics, 288 bands, k·p interpolation between the k-points): 95 s on 16 vCPUs (Intel Xeon).", "r²SCAN+rVV10 single point with independent-particle optics (72 atoms, 24 k-points, 1 k-point for the optics, 116 empty bands): 55 s on 16 vCPUs (Intel Xeon).", "Together these used 81 vCPU-minutes."]}}